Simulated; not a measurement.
{"formula": "In2Te2Se", "space_group": "Cc", "property": "point defect", "of": {"defect": "N on Te's site", "site": ["Te", "4a", 0.1494, 0.2773, 0.9034]}, "method": {"name": "HSE06 supercell at one k-point, with the atoms held where r²SCAN+rVV10 left them after a search in PBEsol, and corrected for its size", "program": "VASP 6.6.1, with our DFT code for the band gap and the permittivities, and pydefect 0.10.1 for the correction", "known_error": "Only two deep acceptors' levels were checked, which were 0.06 and 0.13 eV deeper than measured; it binds localised holes less deeply than our study in r²SCAN, by up to 2 eV in the widest gaps."}, "notes": ["Only the nearest neighbours are listed, so longer bonds may be left out.", "The remaining notes are on the crystal's structure and ground state.", "The gap in r²SCAN+rVV10 is typically 20 to 30% too narrow, by our tests.", "With spin–orbit coupling a gap in r²SCAN+rVV10 is usually too narrow, so it needn't be nearer the real one than the gap without."], "caution": "Some of these results are doubtful; see the notes after them.", "structure": {"cell": {"a": 7.445, "b": 12.829, "c": 7.536, "beta": 109.44}, "sites": [["In", "4a", 0, 0.0895, 0], ["In", "4a", 0.046, 0.2575, 0.5094], ["Te", "4a", 0.1494, 0.2773, 0.9034], ["Te", "4a", 0.1939, 0.076, 0.3937], ["Se", "4a", 0.1397, 0.4185, 0.3629]], "relaxed_in": "r²SCAN+rVV10", "starting_structure": "a calculated one, made by putting other elements into a structure from the Materials Project or the Crystallography Open Database and relaxing it with the learned potential PET-OMat"}, "values": {"host_band_gap_eV": 1.69, "stable_charges": [0, -1], "further_charges_may_be_stable": true, "transition_levels": [{"charges": "0/-1", "above_valence_band_eV": 0.29, "below_conduction_band_eV": 1.4}]}, "ground_state": {"method": "r²SCAN+rVV10", "program": "our DFT code", "energy_above_hull_meV_per_atom": 11, "magnetic_order": "none"}, "notes_on_the_results": {"notes": ["Charges from +1 to −1 were calculated, in a supercell of 50 atoms whose images lie 12.2 Å apart. There, at one mean-value k-point, away from Γ, VASP relaxed nine defect structures with PBEsol, and then, with r²SCAN+rVV10, the best at each charge that the defect held. A relaxation stops, often at its first step in the second functional, once it is predicted to gain under 4 meV more in the first or 8 meV in the second, and that gain is counted. One that runs out of steps may have up to 50 meV left. The size correction (after Kumagai and Oba) uses a static permittivity of 10.8 to 15.1 by axis. Of two sites it is on the one that is lowest at a charge of −1, by 0.02 eV in PBEsol. Its other charges were started only there, and on another site its levels may differ.", "VASP then ran HSE06 on three of the defect's structures and on the perfect cell, with the atoms held. Those are the states that were stable in r²SCAN or might become so, and the hybrid hasn't tested any other charge. The valence-band top is the perfect cell's highest level, moved by r²SCAN's step from its k-point to the true top, and the gap of 1.7 eV is HSE06's by our DFT code. These values leave out spin–orbit coupling, which narrows the ground state's gap by 0.17 eV.", "As the Fermi level rises through the gap, the defect's charge goes from 0 to −1. (0/−1) lies 0.29 eV above the valence-band top and 1.40 eV below the conduction-band bottom. No positive state was found to be stable in the gap (but no starting structure put a second hole into the first one's distortion).", "Counting from the valence-band top, the study from r²SCAN+rVV10's energies, in the same gap, has (0/−1) at 0.23 eV. That study's energy at a charge of 0 isn't plain r²SCAN's, whose self-interaction tends to spread a carrier. The trapped hole's energy is taken from its orbital, as calculated in the same structure without that carrier.", "At a charge of −1, it has 3 In at 2.11 Å, where Te had 3 In at 2.82 to 2.85 Å, and lies 0.7 Å off the site. At a charge of 0, with one unpaired electron and 76% of the atoms' spin on one N, it has 3 In at 2.17 Å, where Te had 3 In at 2.82 to 2.85 Å, and lies 1.0 Å off the site."]}, "run_times": {"this_property": ["Our DFT code, r²SCAN single point, 2 runs (10 atoms): 18 s (3×3×3 k-mesh) and 29 s (5×5×5 k-mesh) on 4 vCPUs.", "Our DFT code, r²SCAN single point with band energies, 3 runs (10 atoms): from 8 s (3×3×3 k-mesh, bands at 5 k-points) to 52 s (3×3×3 k-mesh, bands at 76 k-points) on 4 vCPUs, summing to 79 s.", "Our DFT code, HSE06 single point with band energies (10 atoms, 60 k-points, bands at 3 k-points): 2.7 min on 32 vCPUs (Intel Xeon).", "Our DFT code, r²SCAN DFPT Γ-point phonons, permittivity and Born charges with their ground state (10 atoms, 84 k-points, 135-point k-mesh for the density and further k-points of its own for the field's response): 7.0 min on 4 vCPUs (AMD EPYC).", "pydefect, finite-size charge corrections, 16 runs: 2 to 3 s each on 4 vCPUs (AMD EPYC), summing to 39 s.", "Its runs, timed or not, include those on the perfect crystal, and the semilocal search for the defect's structures."]}}